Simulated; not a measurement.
{"formula": "In3Si23", "space_group": "Pm-3n", "property": "band gap", "method": {"name": "HSE06, without phonons or spin–orbit coupling", "program": "dft", "known_error": "In our tests HSE06 closed several narrow gaps, of up to 0.3 eV, and an optical one of 0.75 eV. A zero can also be false where the real crystal has a lower symmetry."}, "values": {"band_gap_eV": 0.0, "band_gap_with_spin_orbit_eV": null}, "structure": {"cell": {"a": 10.189}, "sites": [["In", "6c", 0.25, 0, 0.5], ["Si", "6d", 0.25, 0.5, 0], ["Si", "16i", 0.1842, 0.1842, 0.1842], ["Si", "24k", 0, 0.1173, 0.3074]], "relaxed_in": "r²SCAN", "starting_structure": "a calculated one from the Alexandria database"}, "ground_state": {"method": "r²SCAN", "program": "dft", "energy_above_hull_meV_per_atom": 126, "band_gap_eV": 0.0, "magnetic_order": "none"}, "notes_on_the_results": {"notes": ["HSE06 with spin–orbit coupling wasn't run, since so plain a metal would have no gap with it either."]}, "run_times": {"this_property": ["HSE06 single point with band energies (52 atoms, 3×3×3 k-mesh, bands at 6 k-points): 8.4 min on 32 vCPUs (AMD EPYC)."]}}